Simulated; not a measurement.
{"formula": "La8RuIn2", "space_group": "C2/m", "property": "electric field gradients and quadrupole couplings", "method": {"name": "r²SCAN", "program": "our DFT code", "known_error": "In our tests on 74 crystals, 83 quadrupole couplings of various elements lay typically 10% from the measured ones, and within 25% four times in five, though small ones can be far off."}, "notes": ["The gradients are for atoms at rest. Vzz is the tensor's principal value of largest size. A coupling is the size of eQVzz/h, for the isotope's tabulated quadrupole moment Q (Stone, IAEA, INDC(NDS)-0833, 2021). A site's number counts its element's sites in the structure's order.", "Spin–orbit coupling is left out, which can move the gradients at and beside In. In our tests it moved some heavy elements' by next to nothing, and Bi's in Bi₂Se₃ by over half."], "caution": "Some of these results are doubtful; see the notes after them.", "structure": {"cell": {"a": 18.64, "b": 5.695, "c": 7.05, "beta": 111.33}, "sites": [["La", "4i", 0.0923, 0, 0.3954], ["La", "4i", 0.1441, 0, 0.9149], ["La", "4i", 0.2895, 0, 0.7593], ["La", "4i", 0.4981, 0, 0.2188], ["Ru", "2a", 0, 0, 0], ["In", "4i", 0.3232, 0, 0.3151]], "relaxed_in": "r²SCAN", "starting_structure": "a calculated one from the Alexandria database"}, "values": {"sites": {"La1": {"Vzz_1e21_V_per_m2": 7.84, "asymmetry": 0.31, "isotope": "139La", "quadrupole_coupling_size_MHz": 39.0, "highest_NQR_line_MHz": 8.29}, "La2": {"Vzz_1e21_V_per_m2": 8.43, "asymmetry": 0.03, "isotope": "139La", "quadrupole_coupling_size_MHz": 42.0, "highest_NQR_line_MHz": 9.0}, "La3": {"Vzz_1e21_V_per_m2": 7.31, "asymmetry": 0.76, "isotope": "139La", "quadrupole_coupling_size_MHz": 36.4, "highest_NQR_line_MHz": 7.31}, "La4": {"Vzz_1e21_V_per_m2": -8.16, "asymmetry": 0.41, "isotope": "139La", "quadrupole_coupling_size_MHz": 40.7, "highest_NQR_line_MHz": 8.56}, "Ru": {"Vzz_1e21_V_per_m2": 12.0, "asymmetry": 0.71, "isotope": "101Ru", "quadrupole_coupling_size_MHz": 134, "highest_NQR_line_MHz": 37.1}, "In": {"Vzz_1e21_V_per_m2": 5.13, "asymmetry": 0.99, "isotope": "115In", "quadrupole_coupling_size_MHz": 95.7, "highest_NQR_line_MHz": 14.6}}}, "ground_state": {"method": "r²SCAN", "program": "our DFT code", "energy_above_hull_meV_per_atom": 32, "magnetic_order": "none"}, "repeats": [{"of": "a calculation of field gradients", "report": ["Electric field gradients at In, by VASP in r²SCAN, for the crystal at rest. Vzz is the tensor's principal value of largest size, in 10²¹ V/m², and η its asymmetry. C_Q is the size of eQVzz/h, for ¹¹⁵In, which has spin 9/2 and Q = +772 mb. Every atom is held where it was in our DFT code's calculation of the field gradients.", "In: Vzz = −4.95 along b and η = 0.96, so ¹¹⁵In has C_Q = 92.3 MHz and its highest NQR line at 14.2 MHz.", "Vzz at other sites: La1 +8.61, La2 +8.46, La3 +7.51, La4 −8.14, Ru +12.3.", "Spin–orbit coupling is left out, which can move the gradients at and beside In.", "In our tests in r²SCAN, gradients of over 10²¹ V/m² differed between the two codes by 2.5% in the median, and by 14% or more at one site in ten.", "The number of sites follows from the structure, which the repeat holds, so it isn't checked."]}], "notes_on_the_results": {"notes": ["By Löwdin's projections, In's p orbital along the axis of Vzz holds 0.80 electrons, and the two across it 0.80 each on average. These counts move charge from anions to cations, so they compare only between sites with like neighbours, and to about 0.03 electron. In our tests an imbalance of under 0.2 electron followed the gradient poorly.", "At La1, La2, La3, La4 and Ru, a coarser mesh of k-points may change the gradient by up to a quarter, or by 0.04 × 10²¹ V/m² where it is small.", "Where the asymmetry is near 1, Vzz's sign and axis say little."]}, "run_times": {"this_property": ["Our DFT code, r²SCAN single point with electric field gradients, 2 runs (11 atoms): 13 s (243 k-points) and 19 s (540 k-points) on 16 vCPUs (AMD EPYC).", "Our DFT code, r²SCAN single point (11 atoms, 243 k-points): 20 s on 16 vCPUs (AMD EPYC).", "Together these used 14 vCPU-minutes."]}}